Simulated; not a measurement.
{"formula": "TlAg2MoCl8", "space_group": "P-1", "property": "band gap", "method": {"name": "HSE06, without phonons or spin–orbit coupling", "program": "dft", "known_error": "In our one test on a magnet of a 4d or 5d metal HSE06's gap was about 2 eV wider than the measured one, and in 44 magnetic insulators of 3d metals it missed by 0.7 eV on average."}, "notes": ["Whether the gap is direct is judged in the zone of the magnetic cell, which is twice as large as the crystal's primitive cell and folds its bands.", "Spin–orbit coupling, which is left out, may narrow this gap.", "In our tests on 202 insulators with thallium, it took 0.15 eV off the gap in the median, and up to 1.0.", "An atomic sphere holds only a third to three quarters of a 4d or 5d ion's spin.", "The remaining notes are on the crystal's structure and ground state.", "r²SCAN+U+rVV10 can choose the wrong magnetic order, or give one to a crystal that really has none."], "caution": "The crystal's structure or ground state is in some doubt; see the notes after the results.", "values": {"band_gap_eV": 1.75, "gap_type": "indirect", "least_direct_gap_eV": 1.81, "band_gap_with_spin_orbit_eV": null, "sizes_of_the_largest_moments_within_atomic_spheres_μB": {"Mo": 2.07}}, "structure": {"cell": {"a": 6.783, "b": 6.128, "c": 7.682, "alpha": 71.43, "beta": 89.88, "gamma": 78.53}, "sites": [["Tl", "1a", 0, 0, 0], ["Ag", "2i", 0.4974, 0.0093, 0.2555], ["Mo", "1b", 0, 0, 0.5], ["Cl", "2i", 0.0978, 0.2559, 0.2041], ["Cl", "2i", 0.1044, 0.2468, 0.6695], ["Cl", "2i", 0.3418, 0.7524, 0.5594], ["Cl", "2i", 0.353, 0.7575, 0.0636]], "relaxed_in": "r²SCAN+U+rVV10 (U = 2.7 eV on Mo)", "starting_structure": "a calculated one from the Alexandria database"}, "ground_state": {"method": "r²SCAN+U+rVV10", "program": "dft", "energy_above_hull_meV_per_atom": 18, "band_gap_eV": 1.05, "band_gap_with_spin_orbit_eV": 1.05, "magnetic_order": "antiferromagnetic"}, "notes_on_the_results": {"notes": ["HSE06 with spin–orbit coupling isn't set up here for magnets. The change that the coupling makes in r²SCAN+U+rVV10 would leave a gap of 1.75 eV, but what it does to this partly filled shell there needn't hold in HSE06.", "The remaining notes are on the crystal's structure and ground state.", "The crystal's relaxation moved far from the starting structure.", "The gap in r²SCAN+U+rVV10 may be too narrow, but a U on Mo or W can also open a gap in a crystal that is really a metal."]}, "run_times": {"this_property": ["HSE06 single point with band energies (24 atoms, 12 k-points, bands at 4 k-points, spin-polarised): 71 s on 32 vCPUs (Intel Xeon)."]}}